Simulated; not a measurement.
{"formula": "Ti3Nb3B4", "space_group": "Amm2", "property": "magnetic ground state among collinear orders", "method": {"name": "r²SCAN", "program": "dft", "known_error": "On metals with no moment on V to Ni or in an f shell in our tests, it told rightly whether a magnet has a net moment or is an antiferromagnet in 4 of 7, gave moments to 7 of 18 that have no magnetic order, and made weak magnets' moments several times too large. Its competing phases and elements may have used any of our builds. Put on one zero, their energies agreed within 0.13 meV per atom in nine of ten, but about one magnetic run in fifty ended in another state."}, "notes": ["The moments are spins alone, and a site's is that within a sphere whose radius is about 0.4 of its atom's shortest bond.", "A label such as Ti1 counts that element's sites, in the structure's order."], "caution": "Some of these results are doubtful; see the notes after them.", "values": {"magnetic_order": "ferromagnetic", "kind_of_order_is_decided_in_this_method": false, "net_moment_μB_per_formula_unit": 0.54, "magnetisation_T": 0.052, "site_moments_μB": {"Ti1": 0.08, "Ti2": 0.11}, "spin_polarisation_at_fermi_level_percent": -10, "list_of_orders": [{"order": "parallel spins", "energy_meV_per_magnetic_atom": 0}, {"order": "no moments", "energy_meV_per_magnetic_atom": 1.9}]}, "structure": {"cell": {"a": 3.259, "b": 8.621, "c": 8.65}, "sites": [["Ti", "2a", 0, 0, 0], ["Ti", "4e", 0.5, 0.2506, 0.0731], ["Nb", "2a", 0, 0, 0.6438], ["Nb", "4d", 0, 0.1801, 0.3226], ["B", "2b", 0.5, 0, 0.2163], ["B", "2b", 0.5, 0, 0.428], ["B", "4e", 0.5, 0.1041, 0.8233]], "relaxed_in": "r²SCAN", "starting_structure": "a calculated one from the Alexandria database"}, "ground_state": {"method": "r²SCAN", "program": "dft", "energy_above_hull_meV_per_atom": 25}, "notes_on_the_results": {"notes": ["By their coarse meshes of k-points, the list's energies can be several meV off.", "The polarisation is averaged over about 0.1 eV, and is negative since it favours the minority spin.", "The magnetic order is undecided, since the lowest states are too close to rank with confidence. One of them has no moments, and the values are for another. DFT often gives a metal weak moments that the real one lacks, so this one's may not be real.", "This is the lowest state found from nine collinear starts. The list's distances and energies, per Ti, are from rougher runs with fewer k-points, on the structure relaxed from parallel spins. With the two compared states relaxed and with the full k-points, the best other state lies 0.6 meV per Ti higher."]}}